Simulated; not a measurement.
{"formula": "KZn4(BO3)3", "space_group": "P2/c", "property": "relaxed structure and ground state", "method": {"name": "optB86b-vdW", "program": "VASP 6.6.1", "in_general": "The crystal is relaxed with density functional theory in VASP, a plane-wave PAW code, using optB86b-vdW, a nonlocal van der Waals functional, with spin. DFT starts from a learned potential's guess (PET-MAD or PET-OMat) where that lies near the starting structure, and from the starting structure too where the guess goes far. A few collinear magnetic orders are tried wherever a moment survives, and the relaxation keeps the starting symmetry unless such an order lowers it. All this is at 0 K, for perfectly ordered crystals, without zero-point energy, spin–orbit coupling or a Hubbard U. VASP gives the energies, forces and stresses, and our own optimiser moves the atoms and the cell, with the stress corrected for the finite cutoff."}, "structure": {"cell": {"a": 6.87, "b": 5.02, "c": 12.465, "beta": 91.97}, "sites": [["K", "2e", 0, 0.2092, 0.25], ["Zn", "4g", 0.2055, 0.3361, 0.5614], ["Zn", "4g", 0.4875, 0.1546, 0.1225], ["B", "2f", 0.5, 0.659, 0.25], ["B", "4g", 0.1871, 0.1538, 0.9483], ["O", "2f", 0.5, 0.3828, 0.25], ["O", "4g", 0.0445, 0.2574, 0.8836], ["O", "4g", 0.2534, 0.1098, 0.433], ["O", "4g", 0.2725, 0.2952, 0.0344], ["O", "4g", 0.4057, 0.2034, 0.6676]], "relaxed_in": "optB86b-vdW", "starting_structure": "a measured one from the Crystallography Open Database", "before_relaxation": {"space_group": "P2/c", "cell": {"a": 6.882, "b": 4.994, "c": 12.575, "beta": 92.95}, "sites": [["K", "2e", 0, 0.2044, 0.25], ["Zn", "4g", 0.2083, 0.3351, 0.5602], ["Zn", "4g", 0.4894, 0.1532, 0.1239], ["B", "2f", 0.5, 0.6592, 0.25], ["B", "4g", 0.1901, 0.1554, 0.9513], ["O", "2f", 0.5, 0.3815, 0.25], ["O", "4g", 0.0417, 0.2567, 0.8897], ["O", "4g", 0.2575, 0.1056, 0.4347], ["O", "4g", 0.2755, 0.2961, 0.035], ["O", "4g", 0.4067, 0.204, 0.668]]}}, "values": {"volume_Å3_per_atom": 12.64, "density_g_per_cm3": 3.69, "formation_energy_eV_per_atom": -2.053, "band_gap_eV": 2.85, "least_direct_gap_eV": 2.9, "magnetic_order": "none"}, "measured": ["Measured at an unlisted temperature: a = 6.882 Å, b = 4.994 Å, c = 12.575 Å and β = 92.95° (Chen et al., Solid State Sciences, 2004; COD 1510922). The relaxed volume is 0.5% smaller. In the measured cell, the relaxed fractional coordinates put every atom within 0.08 Å of its measured place."], "notes_on_the_results": {"notes": ["Relaxed KZn₄(BO₃)₃: space group P2/c, 34 atoms in the primitive cell, 12.64 Å³ per atom, 3.69 g/cm³", "Neighbours: K has 12 O at 2.87 to 3.65 Å [2 more O at 4.21 Å]. Zn1 and Zn2 have 4 O at 1.91 to 2.00 Å [ZnO₄ tetrahedron, angles 102 to 122°]. B1 and B2 have 3 O at 1.35 to 1.41 Å. O1 has 1 B at 1.39 Å, 2 Zn at 1.96 Å and 2 K at 3.54 Å. O2 has 1 B at 1.35 Å, 1 Zn at 1.91 Å (B–O–Zn 120°) and 2 K at 2.88 and 3.16 Å. O3 has 1 B at 1.41 Å, 2 Zn at 1.95 and 2.00 Å and 1 K at 2.87 Å. O4 has 1 B at 1.40 Å, 2 Zn at 1.94 Å and 1 K at 3.36 Å. O5 has 1 B at 1.38 Å and 2 Zn at 1.97 and 1.99 Å. The shortest Zn–Zn distance is 3.18 Å, K–B 3.30 Å and K–Zn 3.60 Å.", "Formation energy: −2.053 eV per atom, from bcc K (space group Im-3m), hcp Zn (space group P6_3/mmc), α-rhombohedral B (space group R-3m) and O₂ molecules.", "Magnetism: no moments survive from a start with parallel spins.", "Band gap (optB86b-vdW): 2.85 eV, indirect, from the zone-boundary point k = (0.5, 0.5, 0) to Γ. The least direct gap is 2.90 eV, at Γ. Here k is in the reciprocal axes of the conventional cell."]}, "run_times": {"this_calculation": ["The learned potential PET-MAD, first guess at the structure, which DFT may not use (34 atoms): 19 s on 4 vCPUs (Intel Xeon).", "VASP, optB86b-vdW single point, 2 runs (34 atoms): 1.9 min (12 k-points, spin-polarised, light settings) and 3.5 min (50 k-points) on 32 vCPUs (Intel Xeon).", "The learned potential PET-OMat, finite-difference Hessian to precondition DFT's relaxation (34 atoms): 16 s on 4 vCPUs (Intel Xeon).", "VASP, optB86b-vdW relaxation (34 atoms, 12 k-points, 4 steps): 4.4 min on 32 vCPUs (Intel Xeon).", "VASP, optB86b-vdW single point with band energies (34 atoms, 24 k-points, bands at 97 k-points): 11 min on 32 vCPUs (AMD EPYC).", "Together these used 11 vCPU-hours."]}}